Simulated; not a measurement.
{"formula": "PbY2CdO6", "space_group": "R3", "property": "orbital make-up of the electronic states", "method": {"name": "r²SCAN, with Löwdin's projections of the states", "program": "our DFT code", "known_error": "In our tests on 61 crystals, our DFT code and VASP agreed within 0.05 eV on a centre and 1 point on a share nine times in ten, but another choice of orbitals often changes a share by 10 to 60% of itself, and typically moves a centre by 0.1 eV, or by 0.3 for an early metal's d and 0.7 for a metal's p."}, "notes": ["Our DFT code projects the states on free atoms' orbitals, made orthogonal by Löwdin's method, and our own script averages over energy, so counts and shares are approximate.", "A shell's centre is the mean energy of the middle 80% of its filled states, over all its element's atoms, and its marks are the means around their 10% and 90% points. Its count includes its share of the bonds, so a formally empty shell has one too.", "What a shell has below the lowest energy that is counted, as in the 2s bands of N, O and F, is left out, so its count can be short.", "In our tests against measurement (in arXiv:1505.05245 and arXiv:2007.11150), r²SCAN put the d states of Zn and Cd 1.6 to 3.2 eV too high.", "Energies are from the valence-band top, and states are counted down to −12 eV, or −17 for Pb 6s and Cd 4d. A shell may have gaps between its marks, so its centre is a mean and needn't be a level. Weight in a distant band can pull a mark far out, and the centre too.", "The shares of the highest filled and the lowest empty state are means over any states that are degenerate with them. Those within 0.3 eV can differ, since a flatter band nearby can outweigh that state.", "The rest of the states lies in shells that aren't named, such as most elements' outer s, or in no orbital, as between the atoms. At the lowest empty state it is so large that the named shells are a poor description. Most metals' empty p shells aren't projected on, so their neighbours' counts and shares take in part of that weight.", "The d shell of Y is wide enough to take in part of the neighbours' states, so its weight in the filled states can be too high.", "These states are calculated without spin–orbit coupling, which would split Pb 6p.", "The remaining notes are on the crystal's structure and ground state.", "The gap of an oxide of Zn, Cd, In or tetravalent Sn in r²SCAN is often half the real one."], "values": {"filled_shells": {"Pb 6s": {"electrons_per_atom": 1.0, "centre_eV": -6.63, "lower_mark_eV": -8.7, "upper_mark_eV": -4.9}, "Pb 6p": {"electrons_per_atom": 0.9, "centre_eV": -2.89, "lower_mark_eV": -3.9, "upper_mark_eV": -1.6}, "Y 4d": {"electrons_per_atom": 1.2, "centre_eV": -2.2, "lower_mark_eV": -4.4, "upper_mark_eV": -0.8}, "Cd 4d": {"electrons_per_atom": 10.0, "centre_eV": -6.04, "lower_mark_eV": -6.3, "upper_mark_eV": -4.7}, "O 2p": {"electrons_per_atom": 5.0, "centre_eV": -1.48, "lower_mark_eV": -3.7, "upper_mark_eV": -0.3}}, "shares_within_0.3_eV_of_the_valence_band_top_percent": {"O 2p": 90, "Cd 4d": 5, "Y 4d": 2, "the rest": 3}, "shares_within_0.3_eV_of_the_conduction_band_bottom_percent": {"O 2p": 39, "Pb 6s": 21, "Y 4d": 2, "the rest": 38}, "shares_of_the_highest_filled_state_percent": {"O 2p": 90, "Cd 4d": 7, "Y 4d": 1, "the rest": 2}, "shares_of_the_lowest_empty_state_percent": {"O 2p": 36, "Pb 6s": 19, "Y 4d": 2, "the rest": 43}}, "structure": {"cell": {"a": 5.735, "c": 15.122}, "sites": [["Pb", "3a", 0, 0, 0], ["Y", "3a", 0, 0, 0.2118], ["Y", "3a", 0, 0, 0.7104], ["Cd", "3a", 0, 0, 0.4894], ["O", "9b", 0.0133, 0.3106, 0.6061], ["O", "9b", 0.0502, 0.6729, 0.7694]], "relaxed_in": "r²SCAN", "starting_structure": "a calculated one from the Alexandria database"}, "ground_state": {"method": "r²SCAN", "program": "our DFT code", "energy_above_hull_meV_per_atom": 38, "magnetic_order": "none"}, "run_times": {"this_property": ["Our DFT code, r²SCAN single point with density of states (10 atoms, 6×6×6 k-mesh, 12×12×12 k-mesh for the density of states): 38 s on 16 vCPUs (Intel Xeon)."]}}